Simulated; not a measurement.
{"formula": "LaGaIrO6", "space_group": "P-31c", "property": "effective masses", "method": {"name": "r²SCAN without spin–orbit coupling or phonons, as the bare bands' conductivity masses, averaged over each edge's carriers at 300 K", "program": "The DFT code and BoltzTraP2 26.3.1", "known_error": "We have no test on magnets, whose masses depend strongly on the functional."}, "notes": ["A carrier's mass is the harmonic mean over directions.", "The distance to the next band is the least at one k-point, among the states within 0.1 eV of the edge.", "The masses are averaged over magnetic domains.", "Spin–orbit coupling on its heavy atoms can change the masses markedly.", "The moments are held in their order, which a real crystal may have lost at 300 K. Another order, even of nearly the same energy, can halve or double a heavy mass.", "The remaining notes are on the crystal's structure and ground state.", "The magnetic orders were compared without spin–orbit coupling, which is strong on Ir, and can change which is lowest.", "r²SCAN can choose the wrong magnetic order, or give one to a crystal that really has none."], "caution": "Some of these results are doubtful; see the notes after them.", "structure": {"cell": {"a": 5.153, "c": 10.382}, "sites": [["La", "2b", 0, 0, 0], ["Ga", "2c", "1/3", "2/3", 0.25], ["Ir", "2d", "2/3", "1/3", 0.25], ["O", "12i", 0.0078, 0.3747, 0.6465]], "relaxed_in": "r²SCAN", "starting_structure": "a calculated one from the Alexandria database"}, "values": {"electron_mass_mₑ": 2.5, "electron_masses_by_direction_mₑ": {"in the ab plane": 1.9, "along c": 7.0}, "electron_density_of_states_mass_mₑ": 2.8, "effective_density_of_conduction_states_at_300_K_per_cm3": 1.2e+20, "distance_to_the_next_conduction_band_of_its_spin_eV": 0.0, "hole_mass_mₑ": 2.8, "hole_masses_by_direction_mₑ": {"in the ab plane": 2.8, "along c": 2.9}, "hole_density_of_states_mass_mₑ": 3.7, "effective_density_of_valence_states_at_300_K_per_cm3": 1.8e+20, "distance_to_the_next_valence_band_of_its_spin_eV": 0.04}, "ground_state": {"method": "r²SCAN", "program": "dft", "energy_above_hull_meV_per_atom": 11, "magnetic_order": "antiferromagnetic", "kind_of_order_is_decided_in_this_method": false}, "notes_on_the_results": {"notes": ["The gap of these bands, 0.63 eV, is well under HSE06's, 1.82, so their edges may be other states than the real ones, or have other shapes.", "The magnetic cell is twice as large as the crystal's primitive cell. That folds the bands, so the next band can be the same one, brought from another wavevector.", "The remaining notes are on the crystal's structure and ground state.", "The magnetic order is undecided, since the states that were compared may fill their orbitals differently.", "Without a U, the gap in r²SCAN of a compound with moments on an open d shell can be several times too narrow."]}, "run_times": {"this_property": ["r²SCAN single point with band energies, 5 runs (36 atoms, 90 k-points, spin-polarised): from 37 s (bands at 38 k-points) to 2.5 min (bands at 320 k-points) on 16 vCPUs (AMD EPYC), summing to 9.4 min.", "BoltzTraP2, band interpolation and Boltzmann transport (36 atoms, 24 bands, 518 irreducible k-points): 6 s on 4 vCPUs (Intel Xeon).", "Together these used 2.5 vCPU-hours."]}}